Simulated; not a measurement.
{"formula": "KH2C10O8S4", "space_group": "P-1", "property": "Bader charges", "method": {"name": "r²SCAN, with Bader's analysis of the density", "program": "our DFT code", "known_error": "In our tests on over 100 crystals, our DFT code's and VASP's mean charges of an element differed by 0.01 e in the median, and by about 0.3 e at most, in perchlorates, where our DFT code's match a calculation with all the electrons."}, "notes": ["Sites are numbered by element in the order of the structure's list, and are given only where an element's atoms differ by 0.05 e or more.", "A Bader charge is not an oxidation state: in a salt it's usually smaller, and in an alloy it also counts how the atoms share the space.", "Our own script averages the atoms' charges, and gives any maximum of the density on a bond between two like atoms of a non-metal or metalloid to those atoms.", "Electrons between the atoms, as in an electride, count as an atom's unless the density has a maximum there."], "values": {"mean_charges_e": {"K": 0.91, "H": 0.66, "C": 0.59, "O": -1.24, "S": 0.46}, "charges_of_unlike_sites_e": {"C1": -0.36, "C2": 1.8, "C3": -0.16, "C4": -0.17, "C5": 1.84}, "mean_basin_volumes_Å3": {"K": 20.7, "H": 1.2, "C": 8.1, "O": 18.0, "S": 22.4}}, "structure": {"cell": {"a": 5.259, "b": 5.864, "c": 11.328, "alpha": 88.75, "beta": 85.54, "gamma": 84.88}, "sites": [["K", "1a", 0, 0, 0], ["H", "2i", 0.2449, 0.448, 0.8619], ["C", "2i", 0.0918, 0.5084, 0.4527], ["C", "2i", 0.3327, 0.2232, 0.7294], ["C", "2i", 0.3843, 0.4358, 0.2648], ["C", "2i", 0.4573, 0.6298, 0.3112], ["C", "2i", 0.4835, 0.3078, 0.1541], ["O", "2i", 0.1895, 0.2835, 0.8235], ["O", "2i", 0.3062, 0.0571, 0.6693], ["O", "2i", 0.3136, 0.6302, 0.9022], ["O", "2i", 0.3602, 0.1502, 0.1274], ["S", "2i", 0.1348, 0.3104, 0.3408], ["S", "2i", 0.2899, 0.7284, 0.4403]], "relaxed_in": "r²SCAN", "starting_structure": "a calculated one from the Materials Cloud three-dimensional crystals database, as copied in the data set Massive Atomic Diversity"}, "ground_state": {"method": "r²SCAN", "program": "our DFT code", "energy_above_hull_meV_per_atom": 212, "magnetic_order": "none"}, "notes_on_the_results": {"notes": ["The basins leave out 3% of the cell, where the density is under 0.001 electrons per bohr³.", "The remaining notes are on the crystal's structure and ground state.", "The ground state's Fermi level lies about 0.3 eV above a gap of about 1.5 eV, with 1 electron between them for every 25 atoms, and about 0.3 eV below a gap of about 1.1 eV, with 1 hole between them for every 25 atoms."]}, "run_times": {"this_property": ["Our DFT code, r²SCAN single point with Bader charges (25 atoms, 252 k-points): 32 s on 16 vCPUs (AMD EPYC)."]}}